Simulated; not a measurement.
{"material": "P4₁2₁2 TeO₂(101) on Im-3m Nb(100)", "what": "A dielectric film's permittivity, and the inverse capacitance of its ideal interface, calculated in r²SCAN+rVV10", "check_against_measurements": "The interface capacitance from this method failed its check against measurements, so it is only an ideal, abrupt interface's and shouldn't be taken for a real device's. On six measured capacitors it did worse than guessing, being about 60 m²/F too low for two of amorphous Al₂O₃, for which sapphire stood in, and from 7 too low to 9 too high for the others. The permittivities were far better than guessing, but also missed the bars that were set beforehand: the static one through a few crystals with soft modes, and the electronic one narrowly.", "cell": {"method": "Both lattices are from r²SCAN+rVV10 in VASP, and the electrode is strained to fit the film. This is the pair's smallest fit, whose faces needn't be those that would grow. The learned potential PET-MAD, with D3's dispersion, relaxed 32 placings and chose the endings and how the two lie. r²SCAN+rVV10 in our DFT code then relaxed the stack to 0.01 eV/Å, within any symmetry that it nearly had, and with the electrode's last 3 Å held where that potential left it. The DFT runs have no spin. It wasn't searched for unstable modes, and nothing tests whether the two would react.", "film": {"bulk_lattice_lengths_A": [4.776, 4.776, 7.6], "atoms": 72, "thickness_between_outer_atoms_A": 24.7, "plane_at_the_interface_before_relaxing": "2 O and 1 Te"}, "electrode": {"bulk_lattice_lengths_A": [3.294, 3.294, 3.294], "atoms": 24, "thickness_between_outer_atoms_A": 8.3, "plane_at_the_interface_before_relaxing": "4 Nb", "strain_in_the_plane": "+2.5% and −3.7%"}, "shortest_distance_across": "1.99 Å, from the electrode's Nb to the film's O"}, "warnings": ["Some of these results are doubtful; see the notes after them."], "definitions": "The permittivity is along the film's normal. For a film of thickness t, 1/C per area is t/(ε ε₀) plus this one interface's inverse capacitance, and a capacitor's other interface adds its own. t counts from where the film would begin if all its atoms had the density of its middle, and each Å by which that plane is moved into the film adds 11.29/ε m²/F. A negative value only means that the film acts thinner than t. The added oxide thickness is the same quantity in Å of SiO₂. The electrode's imperfect screening is included. A small part of that, the Fermi level's rise within its bands, was worked out from its levels outside the program. Here t counts from 1.11 Å above the electrode's highest atom. Our DFT code's own output counts t from the input's dielectric_boundary, midway between the two sides, and lacks that small part, so it prints another value.", "with_relaxed_ions": {"method": "r²SCAN+rVV10, on 6×3 k-points with 0.15 eV of Gaussian smearing. A charged sheet over the film draws in 3×10¹² electrons per cm², and the values come from a straight line through the potential's change in the film. The ions relax in its field, at 0 K, with the film free along its normal and in shear but clamped in its plane. Constant forces cancel those that the first relaxation left.", "program": "Our DFT code (PAW, 500 eV)", "known_error": "The permittivity was a median of 4% from measurements at room temperature, on 39 crystals, but four of the five measured above 30 came out 18 to 110% too high. The inverse capacitance failed its check, and in trials on about 40 stacks a thicker film, a tighter relaxation or an electrode's finer k-mesh moved it by up to 0.8 m²/F, but for one that then fell into another structure.", "warnings": ["Some of these results are doubtful; see the notes after them."], "why_null": "The film is too thin or uneven for one permittivity, which varies by 4% in its middle.", "errors_from_the_lines_bend_and_any_leak_alone": {"permittivity": 0.9, "inverse_capacitance_m2_per_F": 0.3}, "static_permittivity": null, "inverse_interface_capacitance_m2_per_F": 1.2, "added_oxide_thickness_A": 0.4, "notes_on_the_results": {"warnings": ["The gate stack's results may be inaccurate because the permittivity varies by 4.1% near the middle of the film. Use a thicker film of one material."]}}, "with_frozen_ions": {"method": "r²SCAN+rVV10, on 6×3 k-points with 0.15 eV of Gaussian smearing. A charged sheet over the film draws in 3×10¹² electrons per cm², and the values come from a straight line through the potential's change in the film. The ions are frozen.", "program": "Our DFT code (PAW, 500 eV)", "known_error": "The permittivity was 5% too high on average, against 36 measured crystals. This inverse capacitance wasn't compared with measurements. A k-mesh twice as fine moved it by up to 0.3 m²/F on ten electrodes. VASP repeated it within 0.5 on five of the six stacks that had a value in both codes.", "errors_from_the_lines_bend_and_any_leak_alone": {"permittivity": 0.02, "inverse_capacitance_m2_per_F": 0.1}, "electronic_permittivity": 5.26, "inverse_interface_capacitance_m2_per_F": 0.3, "added_oxide_thickness_A": 0.1}, "bulk_crystal": {"method": "The dielectric response of the film's bulk crystal in r²SCAN+rVV10, along the film's normal, at 0 K and in a fixed cell", "program": "our DFT code", "known_error": "Against measurements, the electronic value was 5% too high on average (41 crystals). The static one was a median of 5% off (43), but up to 60% too high where a mode is soft, and over three times too high in rutile.", "pressure_at_this_lattice_GPa": 0.4, "static_permittivity": 21.9, "electronic_permittivity": 5.22}, "structure": {"about": "As relaxed above. The first 72 atoms are the film's.", "cell_in_the_plane_A": [[4.776, 0.0], [0.0, 8.976]], "symbols": "Te O O O Te O O Te O O O Te Te O O O Te O O Te O O O Te Te O O O Te O O Te O O O Te Te O O O Te O O Te O O O Te Te O O O Te O O Te O O O Te Te O O O Te O O Te O O O Te Nb Nb Nb Nb Nb Nb Nb Nb Nb Nb Nb Nb Nb Nb Nb Nb Nb Nb Nb Nb Nb Nb Nb Nb", "positions_A": "4.76 5.12 39.07; 0.73 3.07 38.95; 3.92 6.87 39.18; 4.09 0.61 38.69; 2.73 8.32 38.38; 3.38 4.39 38.01; 1.06 5.79 37.60; 0.21 2.03 37.48; 1.62 0.80 37.24; 1.64 3.24 36.31; 3.13 7.67 36.65; 2.30 4.97 36.32; 4.69 7.99 35.18; 0.71 5.40 34.99; 4.16 0.81 35.01; 3.67 3.44 34.49; 2.54 1.93 34.21; 3.49 7.09 34.04; 1.11 8.42 33.51; 0.15 4.69 33.32; 1.28 3.20 33.07; 1.77 5.75 32.46; 3.10 1.34 32.49; 2.30 7.56 32.33; 4.69 1.58 31.13; 0.73 7.84 30.96; 4.16 3.39 30.94; 3.68 5.95 30.39; 2.55 4.47 30.09; 3.54 0.68 29.93; 1.15 2.03 29.46; 0.16 7.22 29.26; 1.30 5.74 28.97; 1.77 8.31 28.42; 3.11 3.85 28.40; 2.32 1.14 28.27; 4.70 4.13 27.02; 0.72 1.42 26.89; 4.16 5.94 26.91; 3.68 8.52 26.36; 2.56 7.03 26.05; 3.54 3.25 25.82; 1.15 4.61 25.35; 0.16 0.79 25.20; 1.30 8.28 24.90; 1.75 1.89 24.35; 3.19 6.42 24.38; 2.29 3.69 24.16; 4.63 6.66 22.89; 0.64 3.94 22.81; 4.15 8.48 22.74; 3.58 2.07 22.20; 2.51 0.55 21.93; 3.29 5.79 21.90; 0.84 6.90 20.96; 0.13 3.34 21.09; 1.19 1.81 20.80; 1.79 4.29 20.28; 3.02 8.84 20.26; 2.29 6.09 20.05; 4.72 0.20 18.94; 1.31 6.18 18.21; 3.79 1.90 18.69; 3.92 4.42 18.21; 2.33 2.69 17.71; 3.89 8.13 17.71; 1.30 1.09 17.58; 4.59 5.77 17.14; 0.80 4.54 15.87; 3.70 5.56 14.50; 3.02 2.48 15.88; 1.67 8.05 15.52; 4.10 1.13 6.00; 1.72 1.14 7.49; 4.10 1.13 9.15; 1.73 1.15 10.91; 4.16 1.19 12.56; 2.01 1.49 14.23; 4.10 5.62 6.00; 1.72 5.62 7.49; 4.11 5.62 9.14; 1.73 5.65 10.82; 4.14 5.62 12.36; 1.73 5.50 14.22; 1.72 3.38 6.00; 4.11 3.38 7.49; 1.71 3.37 9.15; 4.12 3.36 10.87; 1.76 3.43 12.44; 4.22 3.48 14.31; 1.72 7.86 6.00; 4.11 7.87 7.49; 1.72 7.89 9.14; 4.11 7.90 10.89; 1.70 7.90 12.51; 4.07 7.74 14.05"}, "notes_on_the_results": {"warnings": ["At the interface, 4 O and 1 Te of the film's atoms lost at least half of their bonds within it."]}, "run_times": ["structure search with the learned potential PET-MAD and D3 (96 atoms): 246 s on 16 vCPUs (AMD EPYC).", "r²SCAN+rVV10 relaxation of the stack in our DFT code (96 atoms): 601 s on 16 vCPUs (AMD EPYC).", "r²SCAN+rVV10 gating of the stack with frozen ions in our DFT code (96 atoms): 540 s on 16 vCPUs (AMD EPYC).", "r²SCAN+rVV10 gating of the stack with relaxed ions in our DFT code (96 atoms): 1,670 s on 32 vCPUs (AMD EPYC).", "r²SCAN+rVV10 dielectric response of the bulk crystal in our DFT code (12 atoms): 99 s on 16 vCPUs (AMD EPYC)."]}